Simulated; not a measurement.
{"formula": "K2CN4O5", "space_group": "P2_1/c", "property": "spin–orbit splittings at the band edges", "method": {"name": "r²SCAN with spin–orbit coupling", "program": "dft", "known_error": "In our tests on 11 semiconductors with no atom heavier than tellurium, r²SCAN's split-off energies were typically 5% under the measured ones (in Carrier and Wei, arXiv:cond-mat/0403409), while its gaps are usually too narrow, and its spin splittings have had only one test against measurement (Sakano et al., arXiv:1205.3005)."}, "notes": ["The bands, and so the gap, were made self-consistent with spin–orbit coupling, with no atom moved.", "The crystal has an inversion, which with time reversal keeps every level twofold, so no band's spins are split.", "Coordinates of k are in the reciprocal axes of the conventional cell.", "The remaining notes are on the crystal's structure and ground state.", "The gap in r²SCAN is typically 20 to 30% too narrow, by our tests."], "structure": {"cell": {"a": 6.821, "b": 7.35, "c": 14.076, "beta": 110.03}, "sites": [["K", "4e", 0.1347, 0.0304, 0.2223], ["K", "4e", 0.3432, 0.2435, 0.4848], ["C", "4e", 0.2304, 0.6084, 0.1349], ["N", "4e", 0.1626, 0.7044, 0.9683], ["N", "4e", 0.2825, 0.6123, 0.0478], ["N", "4e", 0.3941, 0.0192, 0.793], ["N", "4e", 0.4127, 0.5603, 0.2131], ["O", "4e", 0.006, 0.7054, 0.4651], ["O", "4e", 0.0633, 0.6483, 0.145], ["O", "4e", 0.2223, 0.7022, 0.893], ["O", "4e", 0.2366, 0.108, 0.7918], ["O", "4e", 0.4491, 0.5134, 0.6272]], "relaxed_in": "r²SCAN", "starting_structure": "a calculated one from the Materials Cloud three-dimensional crystals database, as copied in the data set Massive Atomic Diversity"}, "values": {"r²SCAN_gap_without_the_coupling_eV": 3.17, "r²SCAN_gap_with_the_coupling_eV": 3.17, "valence_top_at": "Γ", "conduction_bottom_at": "zone-boundary point k = (0.5, 0, 0)", "valence_spin_splitting_meV": 0, "valence_spin_splitting_coefficient_α_eV_Å": 0, "conduction_spin_splitting_meV": 0, "conduction_spin_splitting_coefficient_α_eV_Å": 0}, "ground_state": {"method": "r²SCAN", "program": "dft", "energy_above_hull_meV_per_atom": 390, "magnetic_order": "none"}, "notes_on_the_results": {"notes": ["Without the coupling, neither edge is a threefold level that lies clear of the other bands, so no split-off energy is given."]}, "run_times": {"this_property": ["r²SCAN+SOC single point with band energies (48 atoms, 18 k-points, with a search for the band edges over many further k-points): 42 s on 16 vCPUs (Intel Xeon)."]}}